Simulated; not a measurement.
{"formula": "BaCaMnS3", "space_group": "Pnma", "property": "orbital make-up of the electronic states", "method": {"name": "r²SCAN, with Löwdin's projections of the states", "program": "our DFT code", "known_error": "In our tests on 61 crystals, our DFT code and VASP agreed within 0.05 eV on a centre and 1 point on a share nine times in ten, but another choice of orbitals often changes a share by 10 to 60% of itself, and typically moves a centre by 0.1 eV, or by 0.3 for an early metal's d and 0.7 for a metal's p."}, "notes": ["Our DFT code projects the states on free atoms' orbitals, made orthogonal by Löwdin's method, and our own script averages over energy, so counts and shares are approximate.", "A shell's centre is the mean energy of the middle 80% of its filled states, over all its element's atoms, and its marks are the means around their 10% and 90% points. Its count includes its share of the bonds, so a formally empty shell has one too.", "Energies are from the valence-band top, and states are counted down to −12 eV, or −17 for Ba 5p and S 3p. A shell may have gaps between its marks, so its centre is a mean and needn't be a level. Weight in a distant band can pull a mark far out, and the centre too.", "The shares of the highest filled and the lowest empty state are means over any states that are degenerate with them. Those within 0.3 eV can differ, since a flatter band nearby can outweigh that state.", "The rest of the states lies in shells that aren't named, such as most elements' outer s, or in no orbital, as between the atoms. Most metals' empty p shells aren't projected on, so their neighbours' counts and shares take in part of that weight.", "The empty d shells of Ba and Ca are projected on for the shares, and not for the counts.", "The d shells of Ba and Ca are wide enough to take in part of the neighbours' states, so their weight in the filled states can be too high.", "These states are calculated without spin–orbit coupling, which would split Ba 5p.", "The remaining notes are on the crystal's structure and ground state.", "r²SCAN can choose the wrong magnetic order, or give one to a crystal that really has none."], "caution": "The crystal's structure or ground state is in some doubt; see the notes after the results.", "structure": {"cell": {"a": 8.547, "b": 4.029, "c": 17.048}, "sites": [["Ba", "4c", 0.2361, 0.25, 0.0406], ["Ca", "4c", 0.0755, 0.25, 0.7782], ["Mn", "4c", 0.1291, 0.25, 0.3619], ["S", "4c", 0.0061, 0.25, 0.6052], ["S", "4c", 0.1852, 0.25, 0.227], ["S", "4c", 0.3835, 0.25, 0.4141]], "relaxed_in": "r²SCAN", "starting_structure": "a calculated one from the Open Quantum Materials Database"}, "values": {"filled_shells": {"Ba 5p": {"electrons_per_atom": 6.0, "centre_eV": -12.55, "lower_mark_eV": -13.4, "upper_mark_eV": -11.4}, "Mn 3d": {"electrons_per_atom": 5.4, "centre_eV": -2.38, "lower_mark_eV": -3.8, "upper_mark_eV": -0.5}, "S 3p": {"electrons_per_atom": 5.3, "centre_eV": -2.35, "lower_mark_eV": -3.8, "upper_mark_eV": -0.7}}, "shares_within_0.3_eV_of_the_valence_band_top_percent": {"S 3p": 61, "Mn 3d": 29, "Ba 5d": 4, "Ca 3d": 2, "the rest": 4}, "shares_within_0.3_eV_of_the_conduction_band_bottom_percent": {"Ba 5d": 42, "Mn 3d": 31, "Ca 3d": 12, "S 3p": 5, "the rest": 11}, "shares_of_the_highest_filled_state_percent": {"S 3p": 65, "Mn 3d": 27, "Ba 5d": 3, "Ca 3d": 1, "the rest": 4}, "shares_of_the_lowest_empty_state_percent": {"Ba 5d": 42, "Ca 3d": 23, "Mn 3d": 21, "S 3p": 3, "the rest": 10}}, "ground_state": {"method": "r²SCAN", "program": "our DFT code", "energy_above_hull_meV_per_atom": 69, "magnetic_order": "antiferromagnetic"}, "notes_on_the_results": {"notes": ["The highest energy at which Ba 5p holds most of the states is −12.26 eV, with no empty range between that and the next filled states.", "The remaining notes are on the crystal's structure and ground state.", "Without a U, the gap in r²SCAN of a compound with moments on an open d shell can be several times too narrow."]}, "run_times": {"this_property": ["Our DFT code, r²SCAN single point with density of states, 2 runs (48 atoms, 3×3×3 k-mesh, 196-point k-mesh for the density of states, spin-polarised): 9.4 to 13 min each on 16 vCPUs (Intel Xeon).", "Of these, the runs added for the analysis of the shells (methods run: r²SCAN) used 2.5 vCPU-hours.", "Of these, the runs added for the analysis of the band edges (methods run: r²SCAN) used 3.4 vCPU-hours.", "A calculation may also rest on runs that weren't added for it."]}}